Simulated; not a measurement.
{"formula": "NaCoCl3", "space_group": "C2/c", "property": "a calculation that gave no result", "of": {"calculation": "magnetocrystalline anisotropy", "settings": {"functional": "r2SCAN", "self-consistent": false}}, "method": {"name": "magnetocrystalline anisotropy, for the crystal as relaxed in r²SCAN+U+rVV10 (U = 2.3 eV on Co)", "program": "dft"}, "notes": ["The remaining notes are on the crystal's structure and ground state.", "In our tests on five chlorides and bromides, the gap in r²SCAN with a U was up to 1.5 eV too narrow.", "r²SCAN+U+rVV10 can choose the wrong magnetic order, or give one to a crystal that really has none."], "structure": {"cell": {"a": 13.935, "b": 11.826, "c": 6.768, "beta": 115.99}, "sites": [["Na", "4e", 0, 0.1012, 0.25], ["Na", "4e", 0, 0.7513, 0.25], ["Co", "8f", 0.2012, 0.4193, 0.1448], ["Cl", "8f", 0.1185, 0.0774, 0.6926], ["Cl", "8f", 0.1302, 0.2569, 0.1903], ["Cl", "8f", 0.1373, 0.4292, 0.7649]], "relaxed_in": "r²SCAN+U+rVV10 (U = 2.3 eV on Co)", "starting_structure": "a calculated one from the Alexandria database"}, "ground_state": {"method": "r²SCAN+U+rVV10", "program": "dft", "energy_above_hull_meV_per_atom": 66, "magnetic_order": "antiferromagnetic"}, "notes_on_the_results": {"notes": ["The anisotropy is not settled, since the spins' response to spin–orbit coupling comes out unstable. An unstable response may be the method's fault, or the calculated collinear order may be no minimum.", "The remaining notes are on the crystal's structure and ground state.", "Another structure of this formula, one built by analogy in space group R-3, lies 38 meV per atom below the crystal."]}, "run_times": {"this_calculation": ["r²SCAN single point with force-theorem magnetic anisotropy, stopped by an error, 3 runs (20 atoms, 24 k-points, spin-polarised): 83 s to 2.1 min each on 16 vCPUs, summing to 5.5 min."]}}